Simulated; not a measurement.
{"formula": "HfTiO4", "space_group": "I4_1/a", "property": "point defect", "of": {"defect": "Dy on Hf's site"}, "method": {"name": "r²SCAN supercell at one k-point, searched from several starting structures in PBEsol, relaxed in VASP, given its energies by single points in our DFT code, corrected for its size, and set against HSE06's band edges, with the 4f electrons of Dy held in the core, as many as Dy³⁺ has", "program": "VASP 6.6.1 for the supercells' structures, with our DFT code for their energies, our DFT code for the band edges and the permittivity, and pydefect 0.10.1 for the correction", "known_error": "This sort of defect wasn't checked systematically, but donors' levels deeper than 0.1 eV were 0.4 eV from measured ones on average, and anion vacancies' 0.6 eV; any level at which the 4f shell of Dy gains or loses an electron is missing, and so is any charge that needs one, and localised holes were up to 0.8 eV too deep; formation energies were 0.5 eV off for Schottky and Frenkel pairs, nearly all in halides, and a like calculation of neutral oxygen vacancies was 0.8 eV off. All those tests but the oxygen vacancies' had VASP's energies for the supercells, and not our DFT code's. The cells weren't relaxed again in our DFT code, which would usually change the energies only slightly."}, "notes": ["Charges from +1 to −1 were calculated, in a supercell of 96 atoms whose images lie 9.9 Å apart. There, at one mean-value k-point, away from Γ, VASP relaxed ten defect structures with PBEsol, and then, with r²SCAN, the best at each charge that the defect held. A relaxation stops, often at its first step in the second functional, once it is predicted to gain under 4 meV more in the first or 8 meV in the second, and that gain is counted. One that runs out of steps may have up to 50 meV left. The size correction (after Kumagai and Oba) uses a static permittivity of 16 to 34 by axis.", "The 4f electrons of Dy are held in the core, so any band edge, level or trapping that they would bring is left out.", "This Dy has no valence electron left to give once the defect's charge is −1, so at +1 the further holes are on the host's atoms. Only the nearest neighbours are listed, so longer bonds may be left out. In such a compound of Ti, HSE06's gap may be too wide as well as too narrow, and the levels' depths err with it. The edges' error also passes into the formation energies of charged states, and of those with a shallow or localised carrier.", "The remaining notes are on the crystal's structure and ground state.", "In a wide-gap oxide of Ti, V, Nb, Ta, Mo or W, the gap in r²SCAN is typically 0 to 15% below the measured edge of absorption, by our tests."], "caution": "Some of these results are doubtful; see the notes after them.", "values": {"host_band_gap_eV": 4.97, "stable_charges": [1, 0, -1], "transition_levels": [{"charges": "+1/0", "above_valence_band_eV": null, "below_conduction_band_eV": null}, {"charges": "0/-1", "above_valence_band_eV": null, "below_conduction_band_eV": null}], "formation_energy_with_fermi_level_at_valence_band_top_eV": {"+1": null, "0": null, "-1": 2.35}, "formation_energy_with_fermi_level_in_mid_gap_eV": -0.14, "growth_for_these_energies": {"favours_the_defect": "most", "chemical_potentials_from_elements_at_0_K_eV": {"Dy": -8.61, "Hf": -9.21}, "in_equilibrium_with": ["the phases into which the crystal would decompose, in its place", "O₂ gas at 1000 K and 1 bar", "solid HfO₂ from the Materials Project", "solid TiO₂ from the Materials Project", "solid Dy₂Ti₂O₇ from the Materials Project"]}, "unpaired_electrons_outside_4f_shells": {"+1": null, "0": 1, "-1": 0}}, "structure": {"origin_choice": 2, "cell": {"a": 4.944, "c": 10.421}, "sites": [["Hf", "4a", 0, 0.25, 0.125], ["Ti", "4b", 0, 0.25, 0.625], ["O", "16f", 0.1862, 0.0172, 0.2885]], "relaxed_in": "r²SCAN", "starting_structure": "a calculated one from the Alexandria database"}, "ground_state": {"method": "r²SCAN", "program": "our DFT code", "energy_above_hull_meV_per_atom": 19, "magnetic_order": "none"}, "notes_on_the_results": {"notes": ["Aligned by the mean electrostatic potential, HSE06's valence-band top lies 0.67 eV below r²SCAN's, and its conduction-band bottom 0.64 eV above r²SCAN's, whose gap is 3.66 eV with the supercell's settings. These values leave out spin–orbit coupling, which hardly changes the ground state's gap. Unless it is said below, a deep level stays put while those edges move, so its depth changes by that edge's shift.", "The formation energies and levels are from single points in our DFT code with r²SCAN, at the same k-point, on the structures that VASP relaxed: the perfect cell's and the defect's at charges of +1 and −1, and also as the trapped hole distorts it. The elements' energies are our DFT code's too, as the chemical potentials are. The structures, the spins, the orbitals that decide which states count and the relaxation that follows a capture are VASP's. So are r²SCAN's own gap and band edges above, and the energy by which the perfect crystal traps a carrier, which therefore compares only roughly with the energies here. Our DFT code holds the 4f electrons of Dy in the core too, with an f projector that was set by agreement with VASP.", "At a charge of −1, it has 8 O at 2.22 to 2.41 Å, where Hf had 8 O at 2.13 to 2.25 Å. At a charge of +1, it has 7 O at 2.20 to 2.41 Å, where Hf had 8 O at 2.13 to 2.25 Å (of which 1 O is now 2.92 Å away), and lies 0.3 Å off the site, and one O atom has moved 1.7 Å off its site, and two O have formed a bond of 1.48 Å. At a charge of 0 the defect has the localised hole. 62% of its orbital is on one O, with 15% in all on two more O nearby. The first O's 2 bonds to Ti, of 1.82 to 2.75 Å, lengthen by 0.16 Å, its bond to Hf, of 2.10 Å, lengthens by 0.07 Å, and its bond to Dy, of 2.34 Å, lengthens by 0.07 Å.", "These energies put the crystal 19 meV per atom above its competing phases of other formulas, which is within the functional's error, so it is taken as level with them, which narrows the chemical potentials' range or fixes them.", "The following capture's numbers are only for information, and aren't settled, since the energy of one of its two charges isn't. At a charge of 0 the defect can capture an electron from the conduction-band bottom, which frees 4.44 eV. The atoms then move, by 3.3 amu^½ Å in mass-weighted distance, and give 1.09 eV to phonons, so the emission peaks at 3.35 eV. Of that relaxation, 0.30 eV is the correction for the cell's size, mostly for the ions' polarisation beyond it. The motion and its forces are only those within the cell. By the forces that set off that motion, the phonons' mean energy is 56 meV, and so the Huang–Rhys factor is 20. That makes the band 0.58 eV wide at half its height in the cold, and 0.65 eV at 300 K. The two states' parabolas cross 2.6 eV up, which is the classical barrier to capture without light. Any error in HSE06's gap passes into these energies.", "A hole traps itself beside it by 0.55 eV, and in the perfect crystal by 0.51 eV, both by VASP, so the defect hardly binds it, and the energy and levels at a charge of 0 aren't counted.", "These numbers aren't settled, and are only for information. With the Fermi level at the valence-band top, the formation energy came out at 1.82 eV at a charge of 0. A localised carrier's energy is from an orbital of the distorted cell without it, and moves with its band edge from r²SCAN to HSE06.", "O₂ is taken as no richer than at 1000 K and 1 bar, and all else is at 0 K. With the Fermi level less than 2.62 eV below the conduction-band bottom its energy is below zero, so it would form until it had pushed the Fermi level back.", "With two or more holes, this defect may have a lower structure than the search found, since two O atoms can then bond, and not every pair was tried. So the values that this is likeliest to change aren't given, and the others are for the structures that were found."]}, "run_times": {"this_property": ["Our DFT code, r²SCAN single point (12 atoms, 75 k-points): 7 s on 4 vCPUs (Intel Xeon).", "Our DFT code, HSE06 single point with band energies (12 atoms, 4×4×4 k-mesh, bands at 3 k-points): 39 s on 16 vCPUs (AMD EPYC).", "Our DFT code, r²SCAN single point with band energies (12 atoms, 147 k-points, bands at 4 k-points): 9 s on 4 vCPUs (AMD EPYC).", "Our DFT code, r²SCAN DFPT Γ-point phonons, permittivity and Born charges with their ground state (12 atoms, 75 k-points, further k-points of its own for the field's response): 19 s on 16 vCPUs (AMD EPYC).", "pydefect, finite-size charge corrections, 20 runs: 2 to 4 s each on 4 vCPUs (AMD EPYC), summing to 69 s.", "Our DFT code, r²SCAN single point, 3 runs (96 atoms, 1 k-point, charged cell): 17 to 26 s each on 16 vCPUs (Intel Xeon), summing to 63 s.", "Our DFT code, r²SCAN single point (96 atoms, 1 k-point): 75 s on 4 vCPUs (Intel Xeon).", "Our DFT code, r²SCAN single point with band energies (12 atoms, 147 k-points, bands at 18 k-points): 8 s on 4 vCPUs (Intel Xeon).", "Its runs, timed or not, include those on the perfect crystal, and any on an element, but not those behind its hull of competing phases."]}}